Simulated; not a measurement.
{"formula": "HfS2", "space_group": "P2_1/m", "property": "band gap under pressure", "method": {"name": "r²SCAN, from cells of slightly less and more volume with the shape and atoms relaxed, at 0 K", "program": "dft", "known_error": "In our tests of r²SCAN on nine mostly stiff crystals without moments, the gap's dE/d ln V was on average 1.0 eV from the measured one and its dE/dP 7 meV per GPa, though a soft crystal's error per GPa can be many times that."}, "notes": ["The slopes leave out spin–orbit coupling, which can change them.", "The remaining notes are on the crystal's structure and ground state.", "The gap in r²SCAN is typically 20 to 30% too narrow, by our tests."], "values": {"gap_slope_with_pressure_meV_per_GPa": -48.4, "gap_slope_with_log_volume_eV": 4.08, "least_direct_gap_slope_with_log_volume_eV": 3.32, "hydrostatic_bulk_modulus_GPa": 84.4}, "measured": ["Measured on HfS2 (P-3m1): bulk modulus 31.9 GPa."], "structure": {"cell": {"a": 5.064, "b": 3.813, "c": 6.559, "beta": 107.84}, "sites": [["Hf", "2e", 0.1412, 0.25, 0.274], ["S", "2e", 0.7253, 0.25, 0.4321], ["S", "2e", 0.7335, 0.25, 0.9334]], "relaxed_in": "r²SCAN", "starting_structure": "a calculated one from the Alexandria database"}, "ground_state": {"method": "r²SCAN", "program": "dft", "energy_above_hull_meV_per_atom": 80, "band_gap_eV": 1.46, "band_gap_with_spin_orbit_eV": 1.47, "magnetic_order": "none"}, "notes_on_the_results": {"notes": ["With 2% less and more volume (steps of 0.02 in ln V), and the shape and atoms relaxed, the pressure changes by +1.77 and −1.60 GPa, which is a bulk modulus of 84.4 GPa. Each 1% of volume changes a by 0.33%, b by 0.41% and c by 0.23%, and the angles too.", "The r²SCAN gap changes by −82 meV when squeezed and by +81 meV when stretched, so dE/d ln V is 4.08 eV and dE/dP is −48.4 meV per GPa.", "The least direct gap changes by −67 meV when squeezed and by +66 meV when stretched, so its dE/d ln V is 3.32 eV and its dE/dP is −39.4 meV per GPa.", "The remaining notes are on the crystal's structure and ground state.", "The crystal lies 80 meV per atom above another structure of this formula, one from the Materials Project in space group P-3m1."]}, "run_times": {"this_property": ["r²SCAN relaxation in a fixed cell, 7 runs (6 atoms, 324 k-points): from 7 s (1 step) to 13 s (3 steps) on 16 vCPUs (AMD EPYC), summing to 80 s.", "r²SCAN single point with band energies, 3 runs (6 atoms, 72 k-points, bands at 88 k-points): 9 to 11 s each on 4 vCPUs (AMD EPYC), summing to 30 s.", "Together these used 23 vCPU-minutes."]}}